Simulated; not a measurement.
{"property": "binding energies and charge levels of a defect pair", "host": "wurtzite AlN", "formula": "AlN", "space_group": "P6_3mc", "defect": "S on a site of N next to Zn on a site of Al", "symbol": "S_N–Zn_Al", "method": "The defects' values and the gaps are calculated by DFT, and not measured. The main ones are the hybrid HSE06's, with PBE0's and r²SCAN's beside them where those were obtained. The program is the DFT code, a plane-wave PAW code, at 420 eV, with one mean-value k-point in each supercell. In every functional the cell is held at r²SCAN's lattice, and the host's sites and the distances between them are r²SCAN's. At each charge r²SCAN relaxed many starts in the small cell (sites, bonds made or broken, spins and random moves), and the best of those in the main cell. HSE06 then relaxed the best few at the charges that might be stable, with further starts where a carrier might settle on one atom. PBE0, whose gap is wider, relaxed HSE06's lowest states again. Charged cells have Kumagai and Oba's correction (Phys. Rev. B 89, 195205), by our own code, with the static permittivity. Band edges are the perfect crystal's in the same functional, a hybrid's from a coarse mesh plus r²SCAN's change to a fine one, and they aren't shifted to the measured gap. As a check of the size, r²SCAN's lowest structures were relaxed again in the large cell. There is no spin–orbit coupling, dispersion term or vibrational energy. Each run's spin is collinear and fixed. Open shells with no net spin were tried only on dangling bonds in a covalent crystal, or where some moments had turned over by themselves. Holes on separate anions were mostly tried only with parallel spins, so their net spin is undecided.", "known_error": "Against 60 measured levels of pairs, most of them in Si and none a deep one in an oxide, this method's HSE06 missed by 0.09 eV on average and by at most 0.42, so close levels or spins may be in the wrong order, and 14 of the 60 came out metastable or at or beyond a band's edge. Against 18 measured binding energies HSE06 missed by 0.21 eV on average and by at most 0.74, nearly always binding too strongly. Other functionals' values weren't checked against measurements. Levels in wide-gap oxides and nitrides are probably less sure, since they move with the share of exact exchange. The large cell moved about 95% of r²SCAN's levels and bindings by 0.09 eV or less, though it tends to move a layered host's further. Searching 61 defects again, with three times the random moves, found a lower state in HSE06 for 5 of them, by 0.2 to 0.5 eV, and at 7 of 183 stable charges.", "definitions": "The two parts are nearest neighbours of their kinds of site, and an interstitial lies beside its partner or on an atom beside it. A binding energy is the separate parts' energy less the pair's, so it's positive where they attract. At a fixed charge the parts share it in the cheapest way that their counted states allow, which may leave a hole (h⁺) or an electron (e⁻) to the crystal. At a given Fermi level each has its own stable charge, and electrons come and go at that level. A neutral defect is the lowest of its neutral state and its charged ones with their carriers given to the crystal, at the band's edge or self-trapped. Each charge has the lowest sites, shape and spin that were found for it, so a level may join states on unlike sites. Levels are thermodynamic. Stable charges, structures and unlabelled values are HSE06's. A level at or just beyond an edge is of a localised state, and may lie inside the real gap, above all where HSE06's is too narrow. Another functional's values are for the same charges, from its own valence band, and may lie outside its own gap. They're left out where no such state was obtained in it, or its lowest isn't counted. A state isn't counted if a carrier has over 30% of its weight spread on the far half of the atoms, so shallow, hydrogen-like levels are missing, and such a donor or acceptor shows as charged across the gap. Nor is one in which the host breaks down at an extreme charge, by joining its anions with more holes than the parts bring or by further atoms leaving their sites, though most that have a milder charge's shape do count, as do most pairs with v_O at +2. Such states weren't searched in full. A state's energy is its cell's less the perfect cell's, with its electrons exchanged at the valence band's top and no reservoir for its atoms. Its nearest atoms are in Å from its middle. An atom's moment is the spin in its share of the cell, which can be a neighbour's dangling bond's. A small v is a vacancy.", "notes_with_values_in_HSE06_unless_they_name_another_method": [], "band_gap_eV": {"HSE06": 5.6, "PBE0": 6.32, "r2SCAN": 4.88}, "binding_energies": {"at_fixed_charge": [{"reaction": "S_N(+1) + Zn_Al(0) → S_N–Zn_Al(+1)", "binding_eV": {"HSE06": 0.45, "PBE0": 0.45, "r2SCAN": 0.52, "r2SCAN_in_the_large_cell": 0.53}}, {"reaction": "S_N(+1) + Zn_Al(-1) → S_N–Zn_Al(0)", "binding_eV": {"HSE06": 1.02, "PBE0": 1.02, "r2SCAN": 1.06, "r2SCAN_in_the_large_cell": 1.05}}], "by_fermi_level_in_HSE06": [{"fermi_level": "the valence band's top", "reaction": "S_N(+1) + Zn_Al(+1) + e⁻ → S_N–Zn_Al(+1)", "binding_eV": {"HSE06": 0.32}}, {"fermi_level": "mid-gap", "reaction": "S_N(+1) + Zn_Al(-1) → S_N–Zn_Al(0)", "binding_eV": {"HSE06": 1.02}}, {"fermi_level": "the conduction band's bottom", "reaction": "S_N(0) + Zn_Al(-1) → S_N–Zn_Al(0) + e⁻", "binding_eV": {"HSE06": 0.71}}], "between_neutral_defects_in_HSE06": {"binding_eV": {"HSE06": 5.41}, "with_their_carriers_in_the_crystal": []}, "further_apart_in_r2SCAN": {"charge": 0, "about": "Some pairings beyond nearest neighbours, on the nearest pair's kinds of site, each relaxed once at its spin, with no search. A negative energy means that it's bound more strongly.", "pairings": [{"sites_apart_Å": 3.08, "energy_above_the_nearest_pair_eV": {"r2SCAN": 0.44}}, {"sites_apart_Å": 3.64, "energy_above_the_nearest_pair_eV": {"r2SCAN": 0.57}}, {"sites_apart_Å": 3.64, "energy_above_the_nearest_pair_eV": {"r2SCAN": 0.62}}, {"sites_apart_Å": 4.37, "energy_above_the_nearest_pair_eV": {"r2SCAN": 0.61}}, {"sites_apart_Å": 4.37, "energy_above_the_nearest_pair_eV": {"r2SCAN": 0.62}}, {"sites_apart_Å": 4.37, "energy_above_the_nearest_pair_eV": {"r2SCAN": 0.63}}]}}, "stable_charges_in_HSE06": [1, 0], "charge_transition_levels": [{"transition": "(+1/0)", "above_valence_band_eV": {"HSE06": 0.33, "PBE0": 0.7, "r2SCAN": 0.02, "r2SCAN_in_the_large_cell": 0.04}, "below_conduction_band_in_HSE06_eV": 5.26}], "levels_at_or_just_beyond_an_edge_in_HSE06": [{"transition": "(0/-1)", "above_valence_band_eV": {"HSE06": 5.71, "PBE0": 6.09, "r2SCAN": 5.08, "r2SCAN_in_the_large_cell": 5.06}, "below_conduction_band_in_HSE06_eV": -0.11, "below_conduction_band_in_PBE0_eV": 0.23}], "parts_alone": {"S_N": {"stable_charges_in_HSE06": [1, 0], "charge_transition_levels": [{"transition": "(+1/0)", "above_valence_band_eV": {"HSE06": 5.29, "PBE0": 5.67, "r2SCAN": 4.65, "r2SCAN_in_the_large_cell": 4.67}, "below_conduction_band_in_HSE06_eV": 0.3}], "levels_at_or_just_beyond_an_edge_in_HSE06": [{"transition": "(0/-1)", "above_valence_band_eV": {"HSE06": 5.71, "PBE0": 6.09, "r2SCAN": 5.27, "r2SCAN_in_the_large_cell": 5.22}, "below_conduction_band_in_HSE06_eV": -0.11, "below_conduction_band_in_PBE0_eV": 0.24}]}, "Zn_Al": {"stable_charges_in_HSE06": [1, 0, -1], "charge_transition_levels": [{"transition": "(+1/0)", "above_valence_band_eV": {"HSE06": 0.13, "PBE0": 0.48, "r2SCAN": -0.14, "r2SCAN_in_the_large_cell": -0.15}, "below_conduction_band_in_HSE06_eV": 5.47}, {"transition": "(0/-1)", "above_valence_band_eV": {"HSE06": 0.9, "PBE0": 1.27, "r2SCAN": 0.55, "r2SCAN_in_the_large_cell": 0.56}, "below_conduction_band_in_HSE06_eV": 4.7}]}}, "states": [{"method": "HSE06", "charge": 4, "stable_for_fermi_levels_eV": null, "net_spin_μB": 0, "structure": "One S lies between the sites, with 2 N at 1.70 Å, 1 Zn at 2.17 Å and 2 Al at 2.45 to 2.66 Å. One Zn lies 0.76 Å from a 4-fold site of Al, with 2 N at 1.83 to 1.85 Å, 1 S at 2.17 Å and 1 Al at 2.54 Å. A 4-fold site of N is empty, 1.50 Å from the S and 2.33 Å from the Zn. Those two atoms are 2.17 Å apart. Of the host's other atoms, these have drawn together: Al–Al from 3.07 to 2.57 Å, Al–Al from 3.07 to 2.57 Å, Al–N from 3.08 to 2.02 Å and Al–N from 3.08 to 2.14 Å. Of the host's other atoms, these have drawn apart: Al–N from 1.90 to 3.07 Å.", "energy_eV": {"HSE06": -3294.467}, "of_which_Kumagai_Oba_correction_eV": 3.284}, {"method": "HSE06", "charge": 3, "stable_for_fermi_levels_eV": null, "net_spin_μB": 3, "structure": "One S lies 0.32 Å from a 4-fold site of N, with 3 Al at 2.28 to 2.29 Å and 1 Zn at 2.30 Å. One Zn lies 0.72 Å from a 4-fold site of Al, with 4 N at 2.02 to 2.27 Å and 1 S at 2.30 Å. Those two atoms are 2.30 Å apart. Its largest moments, in μB, are 0.63 on N, 0.62 on N, 0.62 on N, 0.29 on S and 0.13 on Zn.", "energy_eV": {"HSE06": -3294.621}, "of_which_Kumagai_Oba_correction_eV": 2.001}, {"method": "HSE06", "charge": 2, "stable_for_fermi_levels_eV": null, "net_spin_μB": 2, "structure": "One S lies on a 4-fold site of N, with 3 Al at 2.23 to 2.27 Å and 1 Zn at 2.27 Å. One Zn lies 0.56 Å from a 4-fold site of Al, with 3 N at 1.90 to 2.05 Å and 1 S at 2.27 Å. Those two atoms are 2.27 Å apart. Its largest moments, in μB, are 0.60 on N, 0.59 on N, 0.23 on S and 0.10 on Zn.", "energy_eV": {"HSE06": -3295.331}, "of_which_Kumagai_Oba_correction_eV": 0.967}, {"method": "HSE06", "charge": 1, "stable_for_fermi_levels_eV": [0.0, 0.33], "net_spin_μB": 1, "structure": "One S lies on a 4-fold site of N, with 3 Al at 2.19 to 2.27 Å and 1 Zn at 2.23 Å. One Zn lies 0.37 Å from a 4-fold site of Al, with 3 N at 1.91 to 2.14 Å and 1 S at 2.23 Å. Those two atoms are 2.23 Å apart. Its largest moments, in μB, are 0.60 on N.", "energy_eV": {"HSE06": -3295.728}, "of_which_Kumagai_Oba_correction_eV": 0.283, "nearest_atoms": ["S -0.93 -0.54 -0.29", "Zn 0.93 0.54 0.29", "N 2.32 -0.62 -0.32", "N 0.62 2.33 -0.32", "N 0.61 0.36 2.40", "Al -2.73 0.50 0.40", "Al -0.94 -2.63 0.40", "Al -0.93 -0.54 -2.55"], "next_state_found": {"method": "HSE06", "higher_by_eV": {"HSE06": 0.07}, "net_spin_μB": 1, "structure": "One S lies on a 4-fold site of N, with 3 Al at 2.20 to 2.24 Å and 1 Zn at 2.23 Å. One Zn lies 0.37 Å from a 4-fold site of Al, with 3 N at 1.91 to 2.12 Å and 1 S at 2.23 Å. Those two atoms are 2.23 Å apart. Its largest moments, in μB, are 0.61 on N."}}, {"method": "HSE06", "charge": 0, "stable_for_fermi_levels_eV": [0.33, 5.6], "net_spin_μB": 0, "structure": "One S lies on a 4-fold site of N, with 3 Al at 2.19 to 2.23 Å and 1 Zn at 2.25 Å. One Zn lies 0.36 Å from a 4-fold site of Al, with 3 N at 1.97 to 1.98 Å and 1 S at 2.25 Å. Those two atoms are 2.25 Å apart.", "energy_eV": {"HSE06": -3295.393}, "of_which_Kumagai_Oba_correction_eV": 0, "nearest_atoms": ["S -0.91 -0.53 -0.39", "Zn 0.91 0.53 0.39", "N 2.32 -0.60 -0.39", "N 0.64 2.32 -0.39", "N 0.64 0.37 2.34", "Al -2.70 0.50 0.35", "Al -0.92 -2.59 0.34", "Al -0.92 -0.53 -2.62"], "next_state_found": {"method": "HSE06", "higher_by_eV": {"HSE06": 0.16}, "net_spin_μB": 0, "structure": "One S lies on a 4-fold site of N, with 3 Al at 2.19 Å and 1 Zn at 2.27 Å. One Zn lies 0.37 Å from a 4-fold site of Al, with 3 N at 1.98 Å and 1 S at 2.27 Å. Those two atoms are 2.27 Å apart."}}, {"method": "HSE06", "charge": -1, "stable_for_fermi_levels_eV": null, "net_spin_μB": 1, "structure": "One S lies on a 4-fold site of N, with 3 Al at 2.19 to 2.28 Å and 1 Zn at 2.25 Å. One Zn lies 0.32 Å from a 4-fold site of Al, with 3 N at 1.97 to 1.99 Å and 1 S at 2.25 Å. Those two atoms are 2.25 Å apart. Its largest moments, in μB, are 0.28 on Al.", "energy_eV": {"HSE06": -3289.68}, "of_which_Kumagai_Oba_correction_eV": 0.09}, {"method": "HSE06", "charge": -2, "stable_for_fermi_levels_eV": null, "net_spin_μB": 0, "structure": "One S lies on a 4-fold site of N, with 3 Al at 2.18 to 2.34 Å and 1 Zn at 2.25 Å. One Zn lies 0.31 Å from a 4-fold site of Al, with 3 N at 1.97 to 1.99 Å and 1 S at 2.25 Å. Those two atoms are 2.25 Å apart. Of the host's other atoms, these have drawn together: Al–Al from 3.11 to 2.48 Å and Al–Al from 3.11 to 2.47 Å.", "energy_eV": {"HSE06": -3283.515}, "of_which_Kumagai_Oba_correction_eV": 0.605}], "search": {"charges_tried": [-2, -1, 0, 1, 2, 3, 4], "r2SCAN_relaxations_in_the_small_cell": 404, "r2SCAN_relaxations_in_the_main_cell": 40, "HSE06_relaxations": 17}, "host_crystal": {"lattice": "relaxed in r²SCAN", "primitive_cell_Å": ["3.1066 0.0000 0.0000", "-1.5533 2.6904 0.0000", "0.0000 0.0000 4.9785"], "atoms_Å": ["Al 0.0000 1.7936 0.0010", "Al 1.5533 0.8968 2.4902", "N 0.0000 1.7936 1.9008", "N 1.5533 0.8968 4.3900"], "static_permittivity_in_r2SCAN_xx_yy_zz": [7.7, 7.7, 9.1], "supercells": {"small": {"atoms": 72, "nearest_image_Å": 9.6}, "main": {"atoms": 160, "nearest_image_Å": 12.4, "matrix": [[-4, 0, 0], [1, -2, 2], [2, 5, 0]], "k_point": [0.188, 0.145, 0.25]}, "large": {"atoms": 320, "nearest_image_Å": 15.9}}}, "run_times": ["search of many r²SCAN relaxations, four at a time, in the small cell, 11 runs (72 atoms): 371 to 1,030 s each on 16 vCPUs (AMD EPYC).", "r²SCAN relaxation, in the main cell, 47 runs: 26 to 169 s each on 8 vCPUs (AMD EPYC, Intel Xeon).", "HSE06 band edges, in the primitive cell (4 atoms): 8 s on 32 vCPUs (AMD EPYC).", "r²SCAN band edges, in the primitive cell, 2 runs (4 atoms): 6 to 10 s each on 32 vCPUs (AMD EPYC).", "HSE06 relaxation, in the main cell, 18 runs: 5 to 13 s each on one H100.", "r²SCAN relaxation, in the large cell: 29 s on 32 vCPUs (AMD EPYC).", "r²SCAN relaxation, in the large cell, 3 runs: 5 to 8 s each on one H100.", "PBE0 relaxation, in the main cell, 4 runs: 4 to 9 s each on one H100.", "PBE0 band edges, in the primitive cell (4 atoms): 9 s on 32 vCPUs (AMD EPYC)."]}